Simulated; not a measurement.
{"formula": "Mg2NiAu", "space_group": "P4/mmm", "property": "electric field gradients and quadrupole couplings", "method": {"name": "r²SCAN", "program": "our DFT code", "known_error": "These runs use our DFT code's usual PAW data, as the ground state did."}, "notes": ["The gradients are for atoms at rest. Vzz is the tensor's principal value of largest size. A coupling is the size of eQVzz/h, for the isotope's tabulated quadrupole moment Q (Stone, IAEA, INDC(NDS)-0833, 2021).", "Spin–orbit coupling is left out, which can move the gradients at and beside Au. In our tests it moved some heavy elements' by next to nothing, and Bi's in Bi₂Se₃ by over half.", "The gradients are those of the magnetic state, whose order, uneven filling of the orbitals or slight distortion can give a site a gradient or an asymmetry that the structure's symmetry forbids. Where it makes a site's atoms differ, the largest is given. An NQR line leaves out the hyperfine field of that order, which would split it."], "caution": "Some of these results are doubtful; see the notes after them.", "structure": {"cell": {"a": 3.126, "c": 6.4}, "sites": [["Mg", "2g", 0, 0, 0.2305], ["Ni", "1c", 0.5, 0.5, 0], ["Au", "1d", 0.5, 0.5, 0.5]], "relaxed_in": "r²SCAN", "starting_structure": "a calculated one from the Alexandria database"}, "values": {"sites": {"Mg": {"Vzz_1e21_V_per_m2": -0.01}, "Ni": {"Vzz_1e21_V_per_m2": -0.82, "asymmetry": 0.0, "isotope": "61Ni", "quadrupole_coupling_size_MHz": 3.21, "highest_NQR_line_MHz": 1.61}, "Au": {"Vzz_1e21_V_per_m2": -5.4, "asymmetry": 0.0, "Vzz_axis": "along c", "isotope": "197Au", "quadrupole_coupling_size_MHz": 71.5, "highest_NQR_line_MHz": 35.7}}}, "ground_state": {"method": "r²SCAN", "program": "our DFT code", "energy_above_hull_meV_per_atom": 78, "magnetic_order": "antiferromagnetic", "kind_of_order_is_decided_in_this_method": false}, "notes_on_the_results": {"notes": ["By Löwdin's projections in our DFT code, Au's d orbitals hold 9.83 electrons, and dxy + dx²−y² − (dxz + dyz)/2 − dz² is 0.00, with z along the axis of Vzz. These counts move charge from anions to cations, so they compare only between sites with like neighbours, and to about 0.03 electron. A positive imbalance makes Vzz more positive, but uneven p orbitals, which aren't counted, often outweigh it.", "The gradient at Au is less sure than the known error says. Those of linear gold(I) were 11 to 38% too small, and those of square-planar gold(III) up to 1.9 mm/s off, most of all where the measured one is near zero.", "The gradient at Ni is less sure than the known error says. In our repeats of gradients over 0.3 × 10²¹ V/m² that passed our other checks, our DFT code's and VASP's sizes differed by over a quarter at 17 of 48 sites of Ni, against 4% of the sites of most other elements.", "At Mg and Ni, a coarser mesh of k-points may change the gradient by up to a quarter, or by 0.04 × 10²¹ V/m² where it is small.", "At Mg the asymmetry comes out as 0.00, and 25Mg's coupling and highest NQR line as 0.068 and 0.02 MHz. Only Vzz is given as a value, and it shows only that the gradient is near zero, since in a metal so small a one may be mostly the k-mesh's noise.", "The remaining notes are on the crystal's structure and ground state.", "The magnetic order is undecided, since the lowest states are too close to rank with confidence. DFT often gives a metal weak moments that the real one lacks, so this one's may not be real."]}, "run_times": {"this_property": ["Our DFT code, r²SCAN single point with electric field gradients (8 atoms, 3,136 k-points, spin-polarised): 79 s on 16 vCPUs (Intel Xeon).", "Our DFT code, r²SCAN single point with electric field gradients on a coarser k-mesh as a check (8 atoms, 1,536 k-points, spin-polarised): 2.4 min on 4 vCPUs (Intel Xeon).", "Our DFT code, r²SCAN single point (8 atoms, 1,734 k-points, spin-polarised): 38 s on 16 vCPUs (AMD EPYC).", "Together these used 41 vCPU-minutes."]}}